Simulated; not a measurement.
{"formula": "TlAlO2", "space_group": "Fd-3m", "property": "relaxed structure and formation energy", "method": {"name": "r²SCAN", "program": "our DFT code", "known_error": "On oxides and halides in our tests, it missed measured formation enthalpies by 0.07 eV per atom and volumes by 1% on average. Its competing phases and elements may have used any of our builds. Put on one zero, their energies agreed within 0.13 meV per atom in nine of ten, but about one magnetic run in fifty ended in another state."}, "notes": ["The values with spin–orbit coupling rest on a further run, with no atom moved. All the others leave it out. In our tests on six compounds, our DFT code and VASP differed by 0.01 eV per atom on average in the coupling's effect on the formation energy.", "The hull is built from a list of measured and predicted phases of these elements, in the same method. Most of those were relaxed by a learned potential and then loosely by DFT, which in a few left the potential's cell as it was.", "Without spin–orbit coupling, which lowers free atoms of Tl, Pb, Bi and Po, the cohesive energy is too high.", "The formation energy is relative to hcp Tl, fcc Al and O₂ molecules.", "A real form can lie above another if it is made at high pressure or temperature. DFT can also misrank two forms, as r²SCAN puts rutile above anatase, and hcp Co above bcc.", "The gap in r²SCAN is typically 20 to 30% too narrow, by our tests.", "With spin–orbit coupling a gap in r²SCAN is usually too narrow, so it needn't be nearer the real one than the gap without."], "caution": "Some of these results are doubtful; see the notes after them.", "structure": {"origin_choice": 2, "cell": {"a": 7.997}, "sites": [["Tl", "8a", 0.125, 0.125, 0.125], ["Al", "8b", 0.375, 0.375, 0.375], ["O", "16d", 0.5, 0.5, 0.5]], "relaxed_in": "r²SCAN", "before_relaxation": {"source": "a measured one from the Crystallography Open Database", "space_group": "R-3m", "cell": {"a": 5.431, "c": 14}, "sites": [["Tl", "6c", 0, 0, 0.377], ["Al", "6c", 0, 0, 0.119], ["O", "3a", 0, 0, 0], ["O", "9d", 0.5, 0, 0.5]]}}, "values": {"formation_energy_eV_per_atom": -2.272, "energy_above_hull_meV_per_atom": 58, "cohesive_energy_eV_per_atom": 5.11, "band_gap_eV": 2.64, "gap_is_direct": false, "least_direct_gap_eV": 2.88, "density_g_per_cm3": 6.84, "volume_Å3_per_atom": 15.98, "magnetic_order": "none", "formation_energy_with_spin_orbit_eV_per_atom": -2.228, "band_gap_with_spin_orbit_eV": 2.01, "least_direct_gap_with_spin_orbit_eV": 2.01, "dimensions_of_bonding": 3, "is_polar": false, "nearest_neighbours_Å": {"Al–O": 1.73, "Tl–O": 3.32}, "neighbours": {"Tl": "12 O at 3.32 Å, 4 Tl at 3.46 Å and 4 Al at 3.46 Å", "Al": "4 O at 1.73 Å [AlO₄ tetrahedron]", "O": "2 Al at 1.73 Å (180° apart) and 6 Tl at 3.32 Å"}, "shortest_distances_of_other_pairs_Å": {"Al–Al": 3.46}, "lowest_mixture_of_other_formulas": [{"formula": "TlAl11O17", "space_group": "P6_3/mmc", "share_of_atoms": 0.659, "formation_energy_eV_per_atom": -3.172, "structure_is_from": "the Materials Project"}, {"formula": "Tl2O", "space_group": "R-3m", "share_of_atoms": 0.341, "formation_energy_eV_per_atom": -0.664, "structure_is_from": "the Materials Project"}], "energy_above_that_mixture_meV_per_atom": 45}, "measured": ["Measured at an unlisted temperature, in space group R-3m: a = 5.431 Å and c = 14.000 Å (Zeitschrift für Naturforschung B 27, 1567, 1972; COD 7223713). The relaxed volume is 7.3% larger. The relaxed crystal is more symmetric than the measured one: its cell's shape differs by strains of up to 3.4%, and its atoms are displaced by up to 0.08 Å.", "Measured on AlTlO2 (R-3m): volume 14.90 Å³/atom (diffraction)."], "notes_on_the_results": {"notes": ["DFT reaches this structure both by itself and after a learned potential has taken the relaxation's first steps. Its relaxation looked for no distortion of lower symmetry, except any that an order of spins or orbitals brings. A separate calculation of its harmonic phonons, in the same method, gave an imaginary mode. That may mean that the crystal would distort at 0 K. These values are for the structure as given.", "Its volume ends 7% larger than in the measured structure from which it began, which is beyond the usual error.", "The crystal's relaxation began in space group R-3m with 8 atoms in the primitive cell, and ended within 0.03 Å of the higher symmetry of space group Fd-3m.", "Through its 12 O, Tl shares faces with 4 Tl and 4 Al, edges with 12 Tl and 6 Al, and corners with 12 Tl. Through its 4 O, Al shares faces with 4 Tl, edges with 6 Tl, and corners with 4 Al (Al–O–Al 180°).", "The crystal lies 58 meV per atom above another structure of this formula, one from Alexandria in space group R32. That structure has a formation energy of −2.330 eV per atom and 14.9 Å³ per atom, and is listed with 8 atoms in its primitive cell. On its own mesh of k-points, that structure's gap is 3.1 eV in r²SCAN.", "The relaxed crystal is itself among the listed phases, one from the Materials Project, and the Materials Project or the COD lists a sample in its space group.", "No moments survive from a start with parallel spins.", "The band gap is indirect, from L to a point near k = (0.63, 0.63, 0). The least direct gap lies at a point near k = (0.6, 0.6, 0.21). Here k is in the reciprocal axes of the conventional cell."]}, "run_times": {"relaxation_and_ground_state": ["Our DFT code, r²SCAN single point, 3 runs (8 atoms): from 5 s (4×4×4 k-mesh) to 9 s (108 k-points, spin-polarised) on 4 vCPUs (AMD EPYC), summing to 21 s.", "Our DFT code, r²SCAN relaxation, 2 runs (8 atoms, 4×4×4 k-mesh): 9 s (6 steps) and 9 s (5 steps) on 4 vCPUs (AMD EPYC).", "Our DFT code, r²SCAN relaxation (8 atoms, 7×7×7 k-mesh, 2 steps): 5 s on 16 vCPUs (AMD EPYC).", "Our DFT code, r²SCAN single point with band energies, 4 runs (8 atoms, 4×4×4 k-mesh): from 5 s (bands at 31 k-points) to 10 s (bands at 81 k-points) on 4 vCPUs (AMD EPYC), summing to 29 s.", "Our DFT code, r²SCAN+SOC single point with band energies (8 atoms, 4×4×4 k-mesh, bands at 11 k-points): 11 s on 4 vCPUs (AMD EPYC).", "Our DFT code, r²SCAN+SOC single point with band energies (8 atoms, 4×4×4 k-mesh, with a search for the band edges over many further k-points): 5 s on 16 vCPUs (AMD EPYC).", "Together these used 7.9 vCPU-minutes."]}}